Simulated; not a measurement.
{"material": "amorphous Zn₆₅In₂₅Al₁₀ oxide", "nominal_atomic_percent": {"Al": 4.6, "In": 11.49, "O": 54.02, "Zn": 29.89}, "how_its_cells_were_made": "The learned potential PET-MAD-S 1.6 cooled 6 melts of about 100 atoms (starting temperature 2700 to 3400 K) at 60 to 75 K/ps, with its pressure corrected to DFT's, to 45% of their starting temperature, and then to 300 K in a few ps. VASP, in r²SCAN+rVV10 without spin, then relaxed each glass's atoms and volume at 0 K. Springs kept the hot anions from pairing. So fast a quench leaves more disorder than a real glass has, and the composition may really crystallise or unmix.", "cell": "Number 6 of 6. One cell's values scatter about the glass's.", "atoms_in_the_cell": {"Al": 4, "In": 12, "O": 54, "Zn": 30}, "structure": {"method": "A learned potential's quench, last relaxed in r²SCAN+rVV10 by our DFT code.", "cubic_cell_side_angstrom": 10.678, "positions_angstrom": {"Al": [[9.49, 8.12, 8.98], [2.95, 10.08, 9.98], [1.81, 7.9, 8.18], [3.31, 9.29, 5.92]], "In": [[0.79, 5.21, 8.74], [7.0, 1.12, 2.74], [6.37, 5.75, 4.86], [6.78, 6.03, 8.94], [4.09, 2.86, 2.23], [3.09, 1.61, 7.58], [8.7, 8.5, 6.19], [5.79, 3.44, 7.67], [3.45, 3.91, 9.96], [8.18, 0.56, 7.83], [0.07, 2.89, 6.15], [4.36, 10.23, 2.5]], "O": [[7.02, 9.68, 7.03], [1.32, 4.32, 5.24], [8.25, 4.78, 4.47], [6.2, 2.62, 3.99], [9.6, 10.22, 5.51], [8.04, 2.67, 1.62], [4.66, 10.18, 9.58], [5.69, 6.43, 3.05], [4.05, 0.15, 6.38], [9.49, 2.29, 4.49], [9.67, 9.61, 8.08], [1.95, 0.37, 8.92], [4.74, 5.2, 8.63], [9.83, 1.88, 8.01], [9.9, 4.76, 10.24], [8.82, 8.29, 10.56], [1.8, 8.98, 6.79], [4.55, 8.22, 6.59], [0.74, 8.24, 1.47], [8.74, 7.28, 2.35], [2.16, 6.33, 7.41], [6.03, 7.93, 9.43], [5.95, 9.05, 1.48], [4.22, 2.89, 6.31], [2.36, 2.76, 0.95], [5.91, 10.45, 4.0], [8.71, 10.6, 2.17], [10.04, 4.46, 7.37], [4.34, 5.75, 5.35], [7.52, 0.46, 9.93], [3.6, 1.37, 3.59], [3.27, 4.48, 3.22], [2.76, 8.35, 9.59], [8.44, 7.1, 7.97], [7.1, 5.78, 0.37], [2.84, 10.34, 1.03], [10.64, 1.81, 0.39], [1.4, 1.26, 6.16], [0.85, 0.1, 3.08], [3.11, 9.35, 4.15], [5.36, 1.24, 1.44], [4.56, 2.3, 9.04], [1.84, 3.25, 8.54], [3.72, 7.1, 1.37], [1.95, 5.31, 10.5], [1.82, 6.85, 3.9], [6.87, 5.17, 6.85], [7.08, 2.01, 6.77], [7.23, 3.77, 9.22], [5.01, 4.03, 0.76], [10.43, 4.8, 2.38], [7.22, 7.76, 4.84], [0.35, 7.34, 8.96], [9.98, 6.88, 5.52]], "Zn": [[9.1, 3.56, 3.0], [4.66, 8.15, 0.07], [9.5, 6.27, 3.74], [9.65, 8.9, 1.6], [9.78, 0.39, 3.83], [0.67, 1.78, 9.29], [3.72, 6.5, 3.45], [0.38, 10.37, 6.86], [1.94, 7.13, 0.52], [6.93, 7.94, 2.76], [7.7, 2.9, 5.21], [0.62, 3.86, 0.76], [8.79, 5.61, 6.53], [6.0, 9.18, 5.41], [5.42, 9.24, 8.08], [3.3, 4.1, 5.18], [7.12, 9.24, 10.57], [1.59, 8.69, 3.08], [1.46, 1.02, 1.45], [6.97, 3.78, 0.47], [9.06, 3.53, 8.87], [5.3, 5.88, 1.26], [8.87, 1.16, 0.52], [8.99, 6.17, 0.72], [1.2, 6.33, 5.67], [5.59, 1.11, 10.2], [1.41, 4.93, 3.29], [5.03, 1.42, 5.11], [4.14, 6.3, 7.16], [2.05, 0.74, 4.43]]}}, "density": {"method": "The volume that VASP's r²SCAN+rVV10 gave after the learned potential's quench.", "known_error": "It was 4% from the measured density (root mean square) in 45 oxide glasses and dense films.", "g_per_cm3": 5.88}, "thermal_conductivity": {"method": "Calculated by the harmonic theory of Allen and Feldman, in r²SCAN+rVV10 without spin, by our plane-wave PAW DFT code. That relaxed the cell's atoms again at its volume, to 0.003 eV/Å, and found its force constants by perturbation theory, at 500 eV and Γ. They were interpolated to 4×4×4 wavevectors, with the long-ranged forces of the Born charges. A mode's diffusivity sums its couplings to the others by the heat flux, and we gave that sum's delta function a Gaussian's standard deviation of 0.99 meV, which is four spacings of the lower half of the modes. The modes have Bose–Einstein statistics, and the structure is frozen at every temperature. Anharmonicity, the long free paths of sound waves, any electrons' heat and a film's interfaces are left out.", "known_error": "It usually reads low, and it failed its check on films. For about 55 bulk oxide glasses at room temperature, it gave a median 0.8 of the measured value, and 0.65 to 1.1 for eight in ten. About a quarter of those were measured as diffusivities, which we multiplied by our own heat capacities. For 19 oxide and nitride films the median was 0.8 too, but that range was 0.5 to 1.6, and it predicted the changes between one laboratory's films no better than assuming none. In–Zn and In–Ga–Zn oxides read 0.45 to 0.75, and no oxide of Hf or Zr could be checked. Other temperatures are nearly unchecked, and the cold values can be much lower still, as Si₃N₄'s was at 100 K.", "at_300_k_w_per_m_k": 0.819, "along_x_y_and_z_at_300_k_w_per_m_k": [0.852, 0.746, 0.861], "by_temperature_w_per_m_k": {"100 K": 0.473, "150 K": 0.617, "200 K": 0.713, "250 K": 0.777, "300 K": 0.819, "400 K": 0.87, "500 K": 0.897, "600 K": 0.913}}, "dielectric_response": {"method": "Perturbation theory in r²SCAN+rVV10 by our DFT code, on a shifted 2×2×2 mesh, with the ions' part from the harmonic modes at Γ. One soft mode can dominate that part in a cell.", "known_error": "These weren't themselves checked against measurements. In 356 oxide cells both constants were a median 2% above those of a method in VASP, whose static constant erred by about 25% against measured oxides. That one was 1.6 to 1.8 times too high for five of nine films with much La or Zr, and only 0.4 to 0.6 of the four highest measured constants, those of Nb₂O₅, SrTa₂O₆, LaLuO₃ and a bismuth borate.", "electronic_dielectric_constant": 4.24, "static_dielectric_constant": 12.8, "mean_born_charges_e": {"Al": 2.69, "In": 3.21, "O": -2.09, "Zn": 2.11}}, "run_times": ["r²SCAN+rVV10 relaxation, perturbation theory with a field and Allen–Feldman sums in our DFT code (100 atoms): 553 s on 16 vCPUs (AMD EPYC)."]}